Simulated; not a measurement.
{"formula": "Zn4MnTe5", "space_group": "I-4", "property": "altermagnetism and spin splitting", "method": {"name": "r²SCAN+rVV10", "program": "dft", "known_error": "Its classing of a given order agreed with a second analysis for all 137 antiferromagnets in our tests, so it is as sure as the calculated order and structure."}, "notes": ["The values leave out spin–orbit coupling.", "The remaining notes are on the crystal's structure and ground state.", "Without a U, the gap in r²SCAN+rVV10 of a compound with moments on an open d shell can be several times too narrow.", "With spin–orbit coupling a gap in r²SCAN+rVV10 is usually too narrow, so it needn't be nearer the real one than the gap without.", "r²SCAN+rVV10 can choose the wrong magnetic order, or give one to a crystal that really has none."], "caution": "The crystal's structure or ground state is in some doubt; see the notes after the results.", "values": {"is_altermagnet": false, "largest_spin_moment_within_a_sphere_μB": 4.36}, "structure": {"cell": {"a": 9.679, "c": 6.128}, "sites": [["Zn", "8g", 0.0999, 0.3022, 0.5005], ["Mn", "2a", 0, 0, 0], ["Te", "2c", 0, 0.5, 0.25], ["Te", "8g", 0.1025, 0.7964, 0.7428]], "relaxed_in": "r²SCAN+rVV10", "starting_structure": "a calculated one, made by putting other elements into a structure from the Materials Project or the Crystallography Open Database and relaxing it with the learned potential PET-OMat"}, "ground_state": {"method": "r²SCAN+rVV10", "program": "dft", "energy_above_hull_meV_per_atom": 13, "magnetic_order": "antiferromagnetic"}, "notes_on_the_results": {"notes": ["In the calculated order, spins are parallel out to 6.13 Å, and opposed in all of the Mn–Mn pairs at 7.50 Å and in none at 9.68 Å. The real crystal's pattern can be another.", "It isn't an altermagnet, since a translation takes one spin's atoms to the other's, which makes the two spins' bands the same at every k-point. None of the orders that were searched is one.", "The remaining notes are on the crystal's structure and ground state.", "The ground state's band edges weren't searched for again with spin–orbit coupling, so its gap with that may be too wide."]}}